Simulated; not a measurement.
{"material": "amorphous SiO₂/largely crystalline HfO₂ with an oxide layer of 50% C and 50% Dy", "family": "dipole layers between amorphous silica and largely crystalline hafnia", "design": {"dopant": "Dy", "codopant": "C", "share": 50}, "added_cations_1e14_per_cm2": {"C": 3.63, "Dy": 3.63}, "method": "Learned potentials made this structure. NEP89 quenched the two films, and PET-MAD relaxed them, and then, with every mass set to 25 u, melted the middle of the stack at 5000 K, held it at 3200 K for 4.5 ps, cooled it to 1400 K in 9 ps and then to 100 K, and relaxed it. r²SCAN in our DFT code at 500 eV (PAW, Γ point, dipole correction) then relaxed it for up to 12 steps, towards 0.12 eV/Å. Atoms tagged 0 stayed where the potentials put them, and those tagged 2 moved as one body. The undoped stacks' and crystalline oxides' values were calculated beforehand in our DFT code, with the same PAW files. A threshold shift is the vacuum step of a blank, which is the same stack with a layer of HfO₂, less this stack's. The learned potential is poor for open 4f shells, so it melted Y in place of Dy, and only the DFT relaxation tells the two apart. There Dy is trivalent, with its 4f electrons held in the core, so their levels are left out of the gap. In trials with C alone, no chain of bonds joined the silica to the hafnia in 12 of 16 cells. The shift of such a cell is that of two separate faces with the oxide between them, and not of a bonded gate stack. About half of the carbon was free CO₂.", "check_against_measurements": "This method missed its check: for six elements, differences between mean shifts were 0.32 V off, where 0.25 was allowed and predicting no change gives 0.44. That supports a large change's direction, and not its size. The other quantities are unchecked. No measured shift was compared for C. Measured with Dy alone, in other stacks: about −0.25 V from a 1 nm cap, of which an unknown share reached the interface (Van Elshocht et al., Journal of Vacuum Science and Technology B 27, 209, 2009).", "limits": "There is no silicon channel, gate metal or fixed charge, and the layer was put at the interface by hand. The potentials have no explicit long-range electrostatics. PET-MAD's energies favour large dipoles more than r²SCAN's do, so it probably exaggerates differences between layers. The slab's free faces can set its gap. The melt's height is fixed by an assumed volume for each oxide, which the added thickness mostly repeats.", "note": "This is one small glass. Its step scatters from glass to glass by 0.6 to 1.2 V, depending on the layer, so only the mean of many is a prediction. A state's shares are as our DFT code divides it among the atoms, and another division would give other shares.", "caution": "Some of these results are doubtful; see the notes after them.", "zero_of_the_shifts": "The blank only adds HfO₂ to HfO₂, which should shift nothing, yet its vacuum step lies 0.26 ± 0.05 V from that of the stack with no layer, for an unknown cause. So the zero of these shifts is unsure by about that much, and those from the blank were mostly more negative than the measured ones.", "threshold_shift_of_all_cells_V": {"mean": -0.302, "standard_error": 0.087, "cells": 124, "mean_from_the_stack_with_no_layer": -0.033}, "r2SCAN": {"vacuum_step_hafnia_less_silica_eV": -1.203, "slab_gap_eV": 4.455, "highest_filled_state_shares": {"O": 0.93, "Si": 0.0, "Hf": 0.04, "Dy": 0.02, "C": 0.0}, "lowest_empty_state_shares": {"O": 0.39, "Si": 0.0, "Hf": 0.61, "Dy": 0.0, "C": 0.0}, "threshold_shift_V": -0.087, "largest_force_left_eV_per_angstrom": 0.093, "dopants": {"C": {"effective_coordination_number": 2.71, "oxygen_bond_angstrom": 1.251, "share_of_its_oxygens_on_Si": 0.09, "share_of_its_oxygens_on_Hf": 0.36}, "Dy": {"effective_coordination_number": 5.39, "oxygen_bond_angstrom": 2.256, "share_of_its_oxygens_on_Si": 0.2, "share_of_its_oxygens_on_Hf": 0.6}}, "Si_O_Si_bridges": 46, "oxygens_on_one_Si": 4, "O_O_bonds": 0}, "structure_from_the_learned_potentials": {"cell_angstrom": [10.5, 10.5, 30.0], "elements": "O Si O Si O O O Si Si Si Si O O O O O O O Si O O O O O O O O Si Si O O O Si Si Si Si O O O O O Si O Si Si O O Si O O O Si Si Si O O Si O O O O O O O O O O Si Si O O Si O O O Hf Hf O O O O Hf Hf O O Hf O O O Hf Hf O Hf O O O O O O Hf Hf Hf O Hf Hf O O O O O O O O O Hf Hf Hf O O O O Hf Hf O O O Hf O O Hf O Hf Hf O Hf O O O O Hf O O O O Dy O O O O O Dy O C Dy O O O O O C C Dy O O O C", "tags": "0001110010001000011100110010001011000011000011100001111111001111101111101221112211222212211111211122221112111111111222212222221111212121221222221111111111111111111111", "positions_angstrom": [[5.39, 8.342, 5.874], [2.246, 3.444, 5.958], [2.34, 6.485, 7.942], [2.292, 9.129, 11.561], [9.079, 5.067, 10.675], [6.005, 9.522, 12.816], [1.194, 2.421, 5.241], [0.856, 8.887, 6.457], [8.929, 3.996, 9.488], [4.861, 2.137, 6.573], [2.404, 6.354, 6.313], [0.125, 1.775, 7.566], [9.65, 9.267, 10.35], [1.341, 10.381, 6.019], [5.27, 7.155, 8.19], [6.27, 3.005, 6.585], [5.158, 4.375, 8.433], [3.453, 3.774, 10.186], [1.528, 1.52, 11.357], [5.472, 6.939, 12.654], [3.773, 2.955, 5.666], [7.704, 4.504, 8.468], [8.671, 9.35, 12.714], [3.633, 5.028, 12.517], [3.962, 6.274, 5.944], [1.108, 8.76, 8.054], [2.325, 8.177, 10.224], [6.443, 4.4, 7.437], [5.823, 9.786, 6.488], [7.312, 9.922, 5.899], [7.293, 0.117, 10.087], [1.628, 7.661, 5.718], [4.972, 5.53, 13.291], [7.184, 1.641, 10.597], [0.986, 2.712, 8.546], [5.941, 8.342, 9.045], [6.418, 5.698, 6.445], [5.719, 9.681, 8.117], [2.504, 0.217, 11.366], [0.874, 9.018, 12.346], [4.353, 1.982, 8.124], [0.433, 1.247, 6.062], [5.031, 0.62, 6.014], [8.786, 10.09, 6.452], [9.872, 8.672, 11.858], [5.262, 8.468, 10.496], [3.529, 8.646, 12.479], [1.553, 7.498, 8.956], [9.752, 8.802, 6.189], [9.444, 0.815, 5.6], [1.853, 4.984, 5.623], [2.646, 4.211, 11.551], [10.429, 5.933, 10.917], [5.079, 8.381, 12.104], [0.097, 1.334, 12.032], [2.216, 2.775, 12.174], [7.382, 10.297, 13.048], [5.776, 2.391, 10.282], [0.121, 3.906, 9.193], [8.699, 10.322, 8.067], [7.551, 8.186, 9.222], [6.612, 3.219, 14.459], [7.436, 1.27, 12.199], [0.288, 6.696, 9.532], [1.523, 1.838, 9.764], [2.088, 3.343, 7.557], [1.291, 5.134, 11.382], [8.363, 9.583, 9.435], [4.64, 3.103, 9.303], [8.41, 2.551, 10.049], [7.722, 0.453, 14.473], [5.295, 6.881, 6.588], [0.856, 5.701, 19.196], [7.79, 0.538, 24.755], [7.462, 9.288, 22.942], [4.603, 5.77, 20.607], [7.359, 0.249, 19.359], [0.454, 7.578, 21.008], [10.231, 0.543, 24.704], [4.934, 9.294, 22.746], [3.345, 9.362, 19.007], [2.187, 4.207, 19.04], [1.1, 4.038, 23.231], [2.539, 4.037, 24.757], [4.98, 7.543, 24.704], [8.936, 5.788, 24.331], [8.965, 0.783, 20.489], [7.79, 4.038, 24.759], [2.213, 2.288, 22.943], [10.196, 2.419, 20.535], [7.053, 7.46, 19.065], [5.973, 9.268, 19.11], [7.454, 4.077, 19.539], [6.498, 2.257, 19.291], [2.54, 0.537, 24.757], [8.838, 3.955, 21.045], [6.535, 7.192, 17.234], [4.898, 1.902, 16.65], [7.462, 2.289, 22.944], [3.685, 5.787, 24.332], [3.686, 9.286, 24.331], [6.35, 4.04, 23.232], [3.485, 5.839, 18.77], [10.062, 5.664, 20.679], [10.084, 9.462, 20.612], [2.212, 9.288, 22.942], [3.613, 3.87, 20.473], [6.046, 7.454, 20.992], [9.331, 3.223, 18.76], [0.933, 4.057, 21.061], [3.722, 3.565, 17.522], [6.075, 4.008, 21.148], [3.576, 0.598, 20.886], [6.013, 5.541, 19.167], [4.92, 2.213, 20.644], [1.099, 0.538, 23.231], [8.936, 2.289, 24.332], [10.231, 4.043, 24.701], [10.185, 2.295, 22.747], [8.46, 8.868, 19.655], [7.791, 7.538, 24.756], [1.1, 7.538, 23.229], [8.935, 9.288, 24.331], [2.54, 7.537, 24.755], [10.184, 9.297, 22.745], [10.184, 5.797, 22.746], [4.628, 9.218, 20.611], [1.098, 4.494, 16.997], [6.088, 0.476, 21.121], [9.35, 4.039, 16.954], [2.212, 5.787, 22.942], [2.212, 0.485, 19.412], [6.35, 7.538, 23.231], [0.914, 0.608, 21.087], [6.349, 0.538, 23.23], [8.524, 6.001, 19.433], [7.463, 5.787, 22.945], [10.231, 7.543, 24.702], [3.479, 7.482, 20.817], [3.685, 2.287, 24.333], [4.935, 2.294, 22.748], [4.98, 4.042, 24.704], [4.981, 0.54, 24.703], [4.934, 5.797, 22.747], [9.299, 1.938, 13.576], [3.936, 1.672, 18.648], [0.682, 0.404, 14.882], [1.576, 6.72, 16.792], [7.899, 0.508, 17.563], [9.864, 7.057, 11.949], [2.053, 7.584, 19.036], [1.291, 2.317, 19.086], [7.048, 3.842, 13.459], [7.084, 1.781, 16.168], [8.258, 3.797, 13.079], [9.262, 2.618, 15.677], [6.22, 4.555, 12.726], [10.061, 5.88, 16.274], [7.349, 4.12, 17.249], [1.337, 0.401, 15.833], [4.195, 2.374, 17.566], [5.373, 5.476, 16.934], [4.853, 5.561, 14.861], [0.778, 9.538, 19.042], [2.014, 0.405, 16.771], [0.796, 5.764, 16.674]]}, "structure_after_r2SCAN": {"cell_angstrom": [10.5, 10.5, 30.0], "elements": "O Si O Si O O O Si Si Si Si O O O O O O O Si O O O O O O O O Si Si O O O Si Si Si Si O O O O O Si O Si Si O O Si O O O Si Si Si O O Si O O O O O O O O O O Si Si O O Si O O O Hf Hf O O O O Hf Hf O O Hf O O O Hf Hf O Hf O O O O O O Hf Hf Hf O Hf Hf O O O O O O O O O Hf Hf Hf O O O O Hf Hf O O O Hf O O Hf O Hf Hf O Hf O O O O Hf O O O O Dy O O O O O Dy O C Dy O O O O O C C Dy O O O C", "tags": "0001110010001000011100110010001011000011000011100001111111001111101111101221112211222212211111211122221112111111111222212222221111212121221222221111111111111111111111", "positions_angstrom": [[5.39, 8.342, 5.874], [2.246, 3.444, 5.958], [2.34, 6.485, 7.942], [2.307, 9.146, 11.546], [9.092, 5.073, 10.677], [6.026, 9.546, 12.795], [1.194, 2.421, 5.241], [0.856, 8.887, 6.457], [8.935, 4.003, 9.489], [4.861, 2.137, 6.573], [2.404, 6.354, 6.313], [0.125, 1.775, 7.566], [9.665, 9.253, 10.34], [1.341, 10.381, 6.019], [5.27, 7.155, 8.19], [6.27, 3.005, 6.585], [5.158, 4.375, 8.433], [3.48, 3.779, 10.198], [1.542, 1.537, 11.371], [5.462, 6.965, 12.754], [3.773, 2.955, 5.666], [7.704, 4.504, 8.468], [8.687, 9.353, 12.7], [3.673, 5.028, 12.536], [3.962, 6.274, 5.944], [1.108, 8.76, 8.054], [2.332, 8.179, 10.219], [6.443, 4.4, 7.437], [5.823, 9.786, 6.488], [7.312, 9.922, 5.899], [7.315, 0.118, 10.102], [1.628, 7.661, 5.718], [4.985, 5.53, 13.358], [7.204, 1.647, 10.601], [0.986, 2.712, 8.546], [5.941, 8.342, 9.045], [6.418, 5.698, 6.445], [5.719, 9.681, 8.117], [2.516, 0.231, 11.344], [0.892, 9.035, 12.332], [4.353, 1.982, 8.124], [0.433, 1.247, 6.062], [5.031, 0.62, 6.014], [8.786, 10.09, 6.452], [9.892, 8.674, 11.853], [5.288, 8.428, 10.512], [3.545, 8.671, 12.465], [1.553, 7.498, 8.956], [9.752, 8.802, 6.189], [9.444, 0.815, 5.6], [1.853, 4.984, 5.623], [2.681, 4.216, 11.569], [10.451, 5.926, 10.929], [5.096, 8.383, 12.123], [0.122, 1.355, 12.068], [2.257, 2.777, 12.181], [7.408, 10.307, 13.045], [5.797, 2.389, 10.272], [0.121, 3.906, 9.193], [8.699, 10.322, 8.067], [7.553, 8.193, 9.207], [6.717, 3.182, 14.491], [7.457, 1.29, 12.205], [0.302, 6.683, 9.538], [1.525, 1.862, 9.776], [2.088, 3.343, 7.557], [1.312, 5.128, 11.399], [8.373, 9.581, 9.437], [4.651, 3.1, 9.306], [8.426, 2.557, 10.052], [7.754, 0.449, 14.471], [5.295, 6.881, 6.588], [0.922, 5.456, 19.26], [7.804, 0.286, 24.802], [7.476, 9.036, 22.988], [4.636, 5.527, 20.656], [7.394, 0.013, 19.367], [0.479, 7.331, 21.045], [10.245, 0.29, 24.751], [4.948, 9.042, 22.792], [3.389, 9.136, 19.05], [2.225, 3.955, 19.06], [1.114, 3.786, 23.277], [2.553, 3.784, 24.804], [4.995, 7.29, 24.75], [8.95, 5.536, 24.377], [8.999, 0.545, 20.492], [7.804, 3.786, 24.806], [2.227, 2.035, 22.989], [10.222, 2.178, 20.576], [7.101, 7.217, 19.12], [6.015, 9.024, 19.154], [7.473, 3.836, 19.599], [6.519, 2.022, 19.334], [2.554, 0.285, 24.803], [8.858, 3.708, 21.096], [6.559, 6.951, 17.304], [4.944, 1.642, 16.697], [7.476, 2.037, 22.99], [3.699, 5.535, 24.378], [3.7, 9.034, 24.377], [6.364, 3.787, 23.278], [3.552, 5.59, 18.765], [10.107, 5.414, 20.72], [10.114, 9.219, 20.649], [2.226, 9.036, 22.989], [3.65, 3.631, 20.492], [6.085, 7.211, 21.046], [9.387, 3.041, 18.804], [0.956, 3.807, 21.114], [3.724, 3.296, 17.528], [6.098, 3.76, 21.198], [3.602, 0.36, 20.938], [6.056, 5.312, 19.238], [4.945, 1.965, 20.69], [1.113, 0.286, 23.278], [8.95, 2.036, 24.379], [10.245, 3.791, 24.747], [10.199, 2.043, 22.793], [8.507, 8.637, 19.662], [7.805, 7.286, 24.803], [1.114, 7.286, 23.275], [8.95, 9.036, 24.378], [2.554, 7.284, 24.801], [10.198, 9.045, 22.791], [10.198, 5.544, 22.792], [4.665, 8.987, 20.649], [1.121, 4.345, 17.04], [6.12, 0.232, 21.154], [9.344, 3.939, 17.038], [2.226, 5.534, 22.989], [2.239, 0.246, 19.462], [6.364, 7.286, 23.277], [0.937, 0.36, 21.133], [6.363, 0.285, 23.277], [8.582, 5.75, 19.445], [7.477, 5.535, 22.991], [10.245, 7.291, 24.748], [3.519, 7.232, 20.83], [3.699, 2.035, 24.379], [4.949, 2.041, 22.795], [4.994, 3.79, 24.75], [4.995, 0.287, 24.749], [4.948, 5.544, 22.793], [9.296, 1.959, 13.613], [3.965, 1.424, 18.686], [0.527, 0.372, 14.945], [1.612, 6.565, 16.888], [7.93, 0.347, 17.581], [9.899, 7.058, 11.961], [2.093, 7.353, 19.062], [1.326, 2.082, 19.136], [7.114, 3.866, 13.512], [7.124, 1.69, 16.222], [8.322, 3.855, 13.11], [9.29, 2.556, 15.733], [6.268, 4.595, 12.819], [10.095, 5.756, 16.332], [7.332, 3.897, 17.316], [1.184, 0.352, 15.899], [4.221, 2.113, 17.597], [5.324, 5.287, 17.02], [4.852, 5.487, 14.927], [0.819, 9.292, 19.093], [1.875, 0.328, 16.83], [0.824, 5.615, 16.738]]}, "notes_on_the_results": {"known_limit": "Where our DFT code holds a lanthanide's 4f shell in the core, it uses pslibrary's PAW files with an added f projector. That projector was set by agreement with VASP, so a repeat in VASP isn't wholly independent. "}, "run_times": ["melt and quench of 2 cells with the learned potential PET-MAD, 64 runs (166 atoms): 3,417 to 6,874 s each on 4 vCPUs (AMD EPYC, Intel Xeon).", "r²SCAN relaxation in our DFT code, 124 runs (166 atoms): 164 to 922 s each on 16 vCPUs (AMD EPYC, Intel Xeon).", "HSE06 single point in our DFT code, 4 runs (166 atoms): 474 to 797 s each on 16 vCPUs (AMD EPYC, Intel Xeon)."]}